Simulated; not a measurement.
{"formula": "Y(SeO3)F", "space_group": "P2_1/c", "property": "effective masses", "method": {"name": "r²SCAN without spin–orbit coupling or phonons, as the bare bands' conductivity masses, averaged over each edge's carriers at 300 K", "program": "The DFT code and BoltzTraP2 26.3.1", "known_error": "We have no test on bands as narrow as its holes', whose masses depend strongly on the functional, and whose real carriers often hop as small polarons, while in our tests the electrons' masses of 12 semiconductors were 8% off HSE06's."}, "notes": ["A carrier's mass is the harmonic mean over directions.", "The distance to the next band is the least at one k-point, among the states within 0.1 eV of the edge.", "Coordinates of k are in the reciprocal axes of the conventional cell.", "The remaining notes are on the crystal's structure and ground state.", "The gap in r²SCAN is typically 20 to 30% too narrow, by our tests."], "structure": {"cell": {"a": 6.589, "b": 6.911, "c": 7.193, "beta": 98.97}, "sites": [["Y", "4e", 0.1407, 0.1399, 0.324], ["Se", "4e", 0.3522, 0.6181, 0.2893], ["O", "4e", 0.1761, 0.032, 0.6495], ["O", "4e", 0.1781, 0.6957, 0.7804], ["O", "4e", 0.488, 0.1848, 0.3602], ["F", "4e", 0.166, 0.1167, 0.0241]], "relaxed_in": "r²SCAN", "starting_structure": "a calculated one from the Materials Project"}, "values": {"electron_mass_mₑ": 1.7, "electron_masses_by_direction_mₑ": {"at 6° from the normal to the bc plane": 1.0, "along b": 1.8, "at 6° from c": 4.0}, "electron_density_of_states_mass_mₑ": 3.1, "effective_density_of_conduction_states_at_300_K_per_cm3": 1.3e+20, "conduction_bottom_at": "zone-boundary point k = (0, 0.5, 0.5)", "distance_to_the_next_conduction_band_eV": 0.0, "hole_mass_mₑ": 3.4, "hole_masses_by_direction_mₑ": {"at 11° from the normal to the ab plane": 1.6, "along b": 7.6, "at 11° from a": 10}, "hole_density_of_states_mass_mₑ": 8.5, "effective_density_of_valence_states_at_300_K_per_cm3": 6.2e+20, "valence_top_at": "near k = (0.22, 0, −0.16)", "distance_to_the_next_valence_band_eV": 0.0}, "ground_state": {"method": "r²SCAN", "program": "dft", "energy_above_hull_meV_per_atom": 3, "magnetic_order": "none"}, "notes_on_the_results": {"notes": ["Two bands meet at the conduction bottom."]}, "run_times": {"this_property": ["r²SCAN single point with band energies, 5 runs (24 atoms, 36 k-points): from 8 s (bands at 55 k-points) to 36 s (bands at 320 k-points) on 16 vCPUs, summing to 2.0 min.", "r²SCAN single point with band energies (24 atoms, 36 k-points, bands at 1 k-point): 14 s on 4 vCPUs (AMD EPYC).", "BoltzTraP2, band interpolation and Boltzmann transport (24 atoms, 8 bands, 553 irreducible k-points): 6 s on 4 vCPUs (Intel Xeon).", "Together these used 34 vCPU-minutes."]}}